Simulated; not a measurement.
{"formula": "CrCo", "space_group": "Pm-3m", "property": "orbital make-up of the electronic states", "method": {"name": "r²SCAN, with Löwdin's projections of the states", "program": "our DFT code", "known_error": "In our tests on 61 crystals, our DFT code and VASP agreed within 0.05 eV on a centre and 1 point on a share nine times in ten, but another choice of orbitals often changes a share by 10 to 60% of itself, and typically moves a centre by 0.1 eV, or by 0.3 for an early metal's d and 0.7 for a metal's p."}, "notes": ["Our DFT code projects the states on free atoms' orbitals, made orthogonal by Löwdin's method, and our own script averages over energy, so counts and shares are approximate.", "A shell's centre is the mean energy of the middle 80% of its filled states, over all its element's atoms, and its marks are the means around their 10% and 90% points. Its count includes its share of the bonds, so a formally empty shell has one too.", "Energies are from the Fermi level, and states are counted down to −12 eV, or −17 for Cr 3d. A shell may have gaps between its marks, so its centre is a mean and needn't be a level. Weight in a distant band can pull a mark far out, and the centre too.", "Densities of states are of both spins, and are converged to about 5%, except beside narrow peaks and in dips. Those at the Fermi level are averaged over about 0.1 eV, so beside a steep edge they take in its tail.", "The rest of the states lies in shells that aren't named, such as most elements' outer s, or in no orbital, as between the atoms. Most metals' empty p shells aren't projected on, so their neighbours' counts and shares take in part of that weight.", "The remaining notes are on the crystal's structure and ground state.", "r²SCAN puts the magnetic metals Cr, Fe and Co too low in energy beside many of their compounds, so one that has been made can seem unstable, most of all where that element is among its competing phases.", "r²SCAN can give a metal moments that are too large, or that the real one lacks, and can choose the wrong order."], "caution": "The crystal's structure or ground state is in some doubt; see the notes after the results.", "values": {"filled_shells": {"Cr 3d": {"electrons_per_atom": 5.2, "centre_eV": -2.05, "lower_mark_eV": -4.3, "upper_mark_eV": -0.4}, "Co 3d": {"electrons_per_atom": 7.7, "centre_eV": -2.32, "lower_mark_eV": -4.1, "upper_mark_eV": -1.0}}, "states_at_the_fermi_level_per_eV_per_atom": 0.6, "mean_states_per_eV_per_atom_in_ranges_from_the_fermi_level": {"−1.5 to 0 eV": 1.58, "−0.3 to 0 eV": 0.81, "0 to 0.3 eV": 0.53, "0 to 1.5 eV": 0.78}, "shares_at_the_fermi_level_percent": {"Cr 3d": 65, "Co 3d": 21, "the rest": 14}, "states_at_the_fermi_level_per_eV_per_atom_of_its_element": {"Cr 3d": 0.79, "Co 3d": 0.25}}, "structure": {"cell": {"a": 2.835}, "sites": [["Cr", "1a", 0, 0, 0], ["Co", "1b", 0.5, 0.5, 0.5]], "relaxed_in": "r²SCAN", "starting_structure": "a calculated one from the Open Quantum Materials Database"}, "ground_state": {"method": "r²SCAN", "program": "our DFT code", "energy_above_hull_meV_per_atom": 179, "magnetic_order": "ferromagnetic"}, "notes_on_the_results": {"notes": ["Within 1.5 eV of the Fermi level the density of states, per eV and atom and averaged over about 0.1 eV, is highest (2.75) at −1.30 eV. It stays above half of that from −1.83 to −0.73 eV, which reaches beyond those 1.5 eV. Within 1.5 eV of the Fermi level it is lowest (0.52) at +0.15 eV.", "The remaining notes are on the crystal's structure and ground state.", "The crystal's relaxation moved far from the starting structure.", "The crystal's relaxation began in space group P4/mmm with 2 atoms in the primitive cell, and ended within 0.03 Å of the higher symmetry of space group Pm-3m."]}, "run_times": {"this_property": ["Our DFT code, r²SCAN single point with density of states (2 atoms, 12×12×12 k-mesh, 23×23×23 k-mesh for the density of states, spin-polarised): 37 s on 4 vCPUs (Intel Xeon)."]}}